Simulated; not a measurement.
{"formula": "Ga2Se3", "space_group": "Cc", "property": "the gap and the moments in HISS, a hybrid with two range separations", "method": {"name": "a middle-range hybrid, starting from the crystal as relaxed in r²SCAN", "program": "dft", "run_in": "HISS", "in_general": "HISS has exact exchange only at middle range (Lucero et al., 2012). Spin–orbit coupling and zero-point motion are left out. Allowing for those, in our tests it usually beat HSE06 in main-group semiconductors above 1.5 eV (tetrahedral ones mostly within 0.3), copper and silver halides, and wide-gap ionic crystals, though there it stays too narrow. Narrower gaps were too wide, and transition-metal oxides' by up to 3 eV. The DFT code gives the levels and the moments, and our own scripts find the band edges among them.", "caveats": ["The authors of HISS fitted its three parameters partly to the band gaps of a small set of solids, and this crystal may have been among them."]}, "notes": ["The DFT code calculated the crystal as relaxed in r²SCAN, with no atom moved, in HISS, which has exact exchange only at middle range, on PBE: at most 36%, where two electrons are 0.8 Å apart, and none where they meet or are far apart."], "values": {"band_gap_by_HISS_in_eV": 2.49, "excess_of_the_least_direct_gap_over_the_band_gap_by_HISS_in_eV": 0}, "structure": {"cell": {"a": 6.727, "b": 11.829, "c": 6.696, "beta": 108.6}, "sites": [["Ga", "4a", 0, 0.085, 0], ["Ga", "4a", 0.032, 0.2514, 0.5036], ["Se", "4a", 0.1342, 0.4146, 0.3631], ["Se", "4a", 0.145, 0.2565, 0.8898], ["Se", "4a", 0.1617, 0.0782, 0.3849]], "relaxed_in": "r²SCAN", "starting_structure": "a measured one from the Crystallography Open Database"}, "notes_on_the_results": {"notes": ["Band gap (HISS): 2.49 eV, direct, at Γ. r²SCAN's own gap is 1.62 eV, and direct."]}, "run_times": {"this_calculation": ["HISS single point with band energies (10 atoms, 36 k-points, bands at 3 k-points): 65 s on 16 vCPUs (AMD EPYC)."]}}